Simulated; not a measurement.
{"formula": "C6H8MnO4", "space_group": "C2/c", "property": "effective masses", "method": {"name": "r²SCAN+rVV10 without spin–orbit coupling or phonons, as the bare bands' conductivity masses, averaged over each edge's carriers at 300 K", "program": "The DFT code and BoltzTraP2 26.3.1", "known_error": "We have no test on magnets or on bands as narrow as its electrons' and holes', whose masses depend strongly on the functional, and whose real carriers often hop as small polarons."}, "notes": ["A carrier's mass is the harmonic mean over directions.", "The distance to the next band is the least at one k-point, among the states within 0.1 eV of the edge.", "The moments are held in their order, which a real crystal may have lost at 300 K. Another order, even of nearly the same energy, can halve or double a heavy mass.", "Values are capped at 50 mₑ. A heavier mass is only rough, and the interpolation's noise can make it far too light.", "Coordinates of k are in the reciprocal axes of the conventional cell.", "The remaining notes are on the crystal's structure and ground state.", "Without a U, the gap in r²SCAN+rVV10 of a compound with moments on an open d shell can be several times too narrow.", "r²SCAN+rVV10 can choose the wrong magnetic order, or give one to a crystal that really has none."], "values": {"electron_mass_mₑ": 6.4, "electron_masses_by_direction_mₑ": {"at 7° from the normal to the ab plane": 4.2, "at 7° from a": 8.2, "along b": 9.5}, "electron_density_of_states_mass_mₑ": 6.1, "effective_density_of_conduction_states_at_300_K_per_cm3": 3.7e+20, "conduction_bottom_at": "zone-boundary point k = (1, 0, 0)", "distance_to_the_next_conduction_band_of_its_spin_eV": 0.08, "hole_mass_mₑ": 24, "hole_masses_by_direction_mₑ": {"at 4° from the normal to the bc plane": 16, "along b": 20, "at 4° from c": "over 50"}, "hole_density_of_states_mass_mₑ": 12, "effective_density_of_valence_states_at_300_K_per_cm3": 1e+21, "valence_top_at": "Γ", "distance_to_the_next_valence_band_of_its_spin_eV": 0.06}, "structure": {"cell": {"a": 13.629, "b": 11.492, "c": 4.813, "beta": 108.81}, "sites": [["Mn", "4e", 0, 0.0762, 0.25], ["H", "8f", 0.0836, 0.3465, 0.1452], ["H", "8f", 0.1204, 0.3968, 0.8443], ["H", "8f", 0.2029, 0.4196, 0.2097], ["H", "8f", 0.2296, 0.2041, 0.2738], ["C", "8f", 0.1271, 0.1589, 0.8539], ["C", "8f", 0.149, 0.3585, 0.0635], ["C", "8f", 0.2032, 0.2425, 0.0546], ["O", "8f", 0.0987, 0.0708, 0.9711], ["O", "8f", 0.0957, 0.1801, 0.5837]], "relaxed_in": "r²SCAN+rVV10", "starting_structure": "a measured one from the Crystallography Open Database"}, "ground_state": {"method": "r²SCAN+rVV10", "program": "dft", "energy_above_hull_meV_per_atom": 103, "magnetic_order": "antiferromagnetic"}, "notes_on_the_results": {"notes": ["Holes, whose edge lies at Γ: 16.2 mₑ at 4° from the normal to the bc plane, 20.0 along b and 78 at 4° from c, with a harmonic mean of 24.1. Their density-of-states mass, with all bands and valleys, is 11.9 mₑ. At the edge's own wavevector, the next band of its spin lies 0.32 eV lower. Among the states within 0.1 eV of the edge, that vertical distance falls to about 0.06 eV."]}, "run_times": {"this_property": ["r²SCAN+rVV10 single point with band energies, 4 runs (38 atoms, 112 k-points, spin-polarised): from 40 s (bands at 53 k-points) to 2.4 min (bands at 320 k-points) on 16 vCPUs (AMD EPYC), summing to 7.6 min.", "BoltzTraP2, band interpolation and Boltzmann transport (38 atoms, 10 bands, 315 irreducible k-points): 4 s on 4 vCPUs (Intel Xeon).", "Together these used 2.0 vCPU-hours."]}}